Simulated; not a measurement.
{"formula": "Ga3AlP4", "space_group": "P-43m", "property": "refractive index and optical absorption", "method": {"name": "r²SCAN by independent particles, moved to HSE06's gap, without excitons, local fields, phonons or spin–orbit coupling", "program": "dft", "known_error": "In our tests on 54 crystals with direct gaps over 1.2 eV, it missed the refractive index measured below the gap by 3% on average, while Abbe numbers were about a quarter too high, and absorption near the edge was often only half the measured."}, "notes": ["The onsets share the error of HSE06's gap. In our tests on 150 semiconductors to which it gave 1 to 4 eV, HSE06 missed the measured gap by 0.3 eV on average, and was up to about 1 eV too narrow in ionic ones.", "The remaining notes are on the crystal's structure and ground state.", "The gap in r²SCAN is typically 20 to 30% too narrow, by our tests."], "caution": "Some of these results are doubtful; see the notes after them.", "structure": {"cell": {"a": 5.46}, "sites": [["Ga", "3c", 0, 0.5, 0.5], ["Al", "1a", 0, 0, 0], ["P", "4e", 0.25, 0.25, 0.25]], "relaxed_in": "r²SCAN", "starting_structure": "an ordered model of a disordered alloy, made by putting other elements into a structure from the Materials Project or the Crystallography Open Database and relaxing it with the learned potential PET-OMat"}, "values": {"refractive_index_at_long_wavelengths": 2.92, "electronic_permittivity": 8.5, "refractive_index_at_589_nm": 3.17, "abbe_number": null, "onset_of_direct_absorption_at_1_per_μm_eV": 2.77, "onset_above_band_gap_eV": 0.48, "onset_of_direct_absorption_at_10_per_μm_eV": 3.56, "direct_absorption_at_589_nm_per_μm": 0, "efficiency_of_an_ideal_solar_cell_0.5_μm_thick_by_direct_absorption_percent": 7.8}, "ground_state": {"method": "r²SCAN", "program": "dft", "energy_above_hull_meV_per_atom": 3, "magnetic_order": "none"}, "notes_on_the_results": {"notes": ["Every transition is moved up by 0.37 eV, which makes the least direct gap 2.31 eV, as in HSE06. The band gap in HSE06 is 2.29 eV, and without phonons nothing is absorbed between the two.", "The transition across r²SCAN's least direct gap, at Γ, is weak: its Kane energy 2|p|²/m is 0.02 eV, as a mean over polarisations. Several states lie at each end, and the Kane energy is summed over those at one end. The first transition at that point whose mean Kane energy is 1 eV or more lies 0.43 eV higher.", "Direct absorption that is under 1 per μm, but can still matter in a thick piece, begins at the least direct gap of 2.31 eV.", "Up to 9 eV, the mean ε₂, smoothed, has a peak of 34 at 5.1 eV.", "The index rises by 0.2292 from 656 to 486 nm, for an Abbe number of 9.5, which doesn't count, since the crystal absorbs at or near those wavelengths.", "Sunlight (AM1.5G) offers 9.1 mA/cm² above the band gap of 2.29 eV, of which a film 500 nm thick on a mirror, with no reflection at its front, absorbs 4.3. With only the radiative loss of a perfect absorber with that gap, a film's efficiency would be 7.8%."]}, "run_times": {"this_property": ["HSE06 single point with band energies (8 atoms, 54 k-points, bands at 2 k-points): 10 s on 16 vCPUs (AMD EPYC).", "r²SCAN single point with independent-particle optics, 2 runs (8 atoms, 5×5×5 k-mesh): 5 s (1 k-point for the optics, 14 empty bands) and 26 s (32 empty bands) on 4 vCPUs (AMD EPYC).", "Together these used 4.7 vCPU-minutes."]}}